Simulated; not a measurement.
{"formula": "InCrF3", "space_group": "C2/m", "property": "magnetic ordering temperature, exchange couplings and magnons", "method": {"name": "r²SCAN+U+rVV10 (U = 1 eV on Cr) fit to collinear orders' energies, with a classical Monte Carlo", "program": "The DFT code and UppASD 6.0.2", "known_error": "On oxides and fluorides with a U it was mostly too low, and came within a quarter of the measured ordering temperature for 7 of 9 in our first test but only 1 of 11 in a second, where it gave 0.1 to 2 times the measured one, and it was far too high for a ferromagnetic iodide."}, "notes": ["These values belong to the calculated collinear order, which may well not be the real one, and another order would have others.", "The couplings are from the energies of collinear orders, with the relaxed crystal held. 16 runs were made, in cells of up to 20 atoms. The k-meshes have 30 to 60 points.", "The Curie–Weiss temperature is much rougher than an ordering temperature, and can have the wrong sign where couplings compete.", "A coupling's neighbours are the number of such pairs that an atom of its first site has, on average.", "With the same couplings, quantum spins S would have mean-field and Curie–Weiss temperatures (S + 1)/S times as large as these classical ones.", "With a U the couplings and magnons may still be too strong. Classical spins order too low, which can hide that in the temperature.", "The remaining notes are on the crystal's structure and ground state.", "In our tests on five chlorides and bromides, the gap in r²SCAN with a U was up to 1.5 eV too narrow. We have tested no fluoride, whose gap may be several eV too narrow.", "r²SCAN+U+rVV10 can choose the wrong magnetic order, or give one to a crystal that really has none."], "caution": "Some of these results are doubtful; see the notes after them.", "values": {"neel_temperature_K": null, "mean_field_temperature_K": null, "curie_weiss_temperature_K": 10, "model_keeps_the_order": null, "magnon_bandwidth_meV": null, "mean_spins_with_what_they_induce_μB": {"Cr": 4.0}, "chief_couplings": [{"pair": "Cr–Cr", "distance_Å": 3.16, "neighbours": 2, "spins": "parallel", "J_meV": -0.95}, {"pair": "Cr–Cr", "distance_Å": 3.66, "neighbours": 2, "spins": "parallel", "J_meV": 2.74}, {"pair": "Cr–Cr", "distance_Å": 4.14, "neighbours": 1, "spins": "opposed", "J_meV": -0.87}, {"pair": "Cr–Cr", "distance_Å": 5.21, "neighbours": 2, "spins": "opposed", "J_meV": -0.06}]}, "structure": {"cell": {"a": 15.619, "b": 3.161, "c": 7.509, "beta": 124.18}, "sites": [["In", "4i", 0.1348, 0, 0.3448], ["Cr", "4i", 0.3761, 0, 0.1806], ["F", "4i", 0.0578, 0, 0.8713], ["F", "4i", 0.2041, 0, 0.8146], ["F", "4i", 0.4264, 0, 0.5341]], "relaxed_in": "r²SCAN+U+rVV10 (U = 1 eV on Cr)", "starting_structure": "a calculated one from the Alexandria database"}, "ground_state": {"method": "r²SCAN+U+rVV10", "program": "dft", "energy_above_hull_meV_per_atom": 174, "magnetic_order": "antiferromagnetic"}, "notes_on_the_results": {"notes": ["They are fitted to E = −Σ J e·e over pairs of unit vectors, so a positive J favours parallel spins. There are 7 couplings, out to 7.3 Å, which take in those of longer bonds. Of the couplings, 3 are too small to tell from none, and taken as none. The fit has no separate term for 2 bonds within that reach, the shortest at 5.77 Å, so their couplings are either missing or taken in by others. The model lacks a coupling between spins two steps apart along a row of neighbours, at 6.3 Å, which no order in a merely doubled cell can show. The fit misses the energies by 0.09 meV per spin, where those energies span 6.6 meV per spin. So large a misfit could hide weak couplings that matter, so the results are rough.", "All of one atom's couplings add up to: Cr +4.58 meV. In such a sum each counts as positive where it favours this order. In the model, parallel spins lie 0.99 meV per spin above this order, with the structure held.", "Cooled in UppASD, the model ends in a spiral or canted state, 0.09 meV per spin below this order. That gain is 3.9% of the cooled state's energy. In that state the Cr–Cr pairs at 3.16 Å that are parallel in this order have a mean cosine of +0.17, and the Cr–Cr pairs at 3.66 Å that are parallel in this order have a mean cosine of +0.77. The gain is under twice what the fit misses its own energies by, so it doesn't show which state is really lower.", "In a classical Monte Carlo (UppASD) the cooled state orders at 2.9 K, against 18 K in mean field. Since that state isn't the collinear order that was calculated, neither of its temperatures is given as a value. In one direction its order has next to no stiffness, since its layers or chains are hardly coupled or since couplings cancel, and a lone layer or chain of such spins never quite orders. So the Monte Carlo's figure is only an estimate: the temperature at which the order spreads across the finite sample that was simulated, or across one of its layers. Whether and where the real crystal orders would depend on its anisotropy and on quantum fluctuations, which are left out.", "The remaining notes are on the crystal's structure and ground state.", "The crystal's relaxation moved far from the starting structure."]}, "run_times": {"this_property": ["r²SCAN+U+rVV10 single point, 14 runs (20 atoms, spin-polarised): from 7 s (30 k-points) to 14 s (36 k-points) on 16 vCPUs (AMD EPYC), summing to 2.3 min.", "r²SCAN+U+rVV10 single point, 2 runs (10 atoms, 60 k-points, spin-polarised): 13 to 17 s each on 4 vCPUs (AMD EPYC).", "UppASD, classical Heisenberg Monte Carlo temperature scan with the model's ground state (4 spins and 14 couplings per cell, supercells of some thousands of spins): 2.2 min on 16 vCPUs (AMD EPYC).", "Together these used 74 vCPU-minutes."]}}